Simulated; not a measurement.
{"formula": "RhBi4", "space_group": "P4/nbm", "property": "plasma frequency and Fermi velocity", "method": {"name": "r²SCAN+rVV10", "program": "The DFT code and BoltzTraP2 26.3.1", "known_error": "In our tests on 28 metals, its plasma frequencies missed the measured ones by 13% in the median and were mostly too high, most of all in the magnets Fe and FeSn, at 1.7 and 2.6 times the measured."}, "notes": ["BoltzTraP2 interpolated the bands from 1276 irreducible k-points. The sums over the Fermi surface are at 300 K, without spin–orbit coupling. The plasma frequency is Drude's, unscreened. All electrons are taken to have one mean free path λ, which isn't calculated. Correlations that make electrons heavier are left out."], "structure": {"origin_choice": 2, "cell": {"a": 6.63, "c": 6.127}, "sites": [["Rh", "2a", 0.25, 0.25, 0], ["Bi", "8m", 0.0734, 0.9266, 0.2484]], "relaxed_in": "r²SCAN+rVV10", "starting_structure": "a calculated one from the Alexandria database"}, "values": {"plasma_frequency_eV": 4.06, "rms_fermi_velocity_1e5_m_per_s": 5.47, "resistivity_times_mean_free_path_1e-16_ohm_m2": 17.7, "lowest_plasma_frequency_eV": 4.03, "highest_plasma_frequency_eV": 4.14, "resistivity_times_mean_free_path_along_best_axis_1e-16_ohm_m2": 17.2, "resistivity_times_mean_free_path_along_worst_axis_1e-16_ohm_m2": 18.0}, "ground_state": {"method": "r²SCAN+rVV10", "program": "dft", "energy_above_hull_meV_per_atom": 57, "magnetic_order": "none"}, "notes_on_the_results": {"notes": ["The plasma frequency is 4.03 eV in the ab plane and 4.14 along c, with a root mean square of 4.06. On their own k-mesh, these sums have 0.57 states per eV and atom at the Fermi level.", "The resistivity times λ is 18.0 × 10⁻¹⁶ Ω m² in the ab plane and 17.2 along c, with a harmonic mean of 17.7.", "The remaining notes are on the crystal's structure and ground state.", "Another structure of this formula, one from the Materials Project in space group Ia-3d, lies 52 meV per atom below the crystal.", "Spin–orbit coupling takes the ground state's density of states at the Fermi level from 0.55 to 0.41 per eV per atom."]}, "run_times": {"this_property": ["r²SCAN+rVV10 single point with band energies, 9 runs (10 atoms, 180 k-points): from 10 s (bands at 36 k-points) to 42 s (bands at 201 k-points) on 16 vCPUs, summing to 3.3 min.", "BoltzTraP2, band interpolation and Boltzmann transport, 5 runs (10 atoms, 6 bands): from 5 s (36 irreducible k-points) to 14 s (1,276 irreducible k-points) on 4 vCPUs (AMD EPYC), summing to 39 s.", "Together these used 56 vCPU-minutes."]}}